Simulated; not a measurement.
{"formula": "Fe4Ni15Rh", "space_group": "P4/mmm", "property": "electric field gradients and quadrupole couplings", "method": {"name": "r²SCAN", "program": "our DFT code", "known_error": "In our tests on 74 crystals, none a known magnet or with a U, 83 quadrupole couplings lay typically 10% from the measured ones, but small ones can be far off, and in four salts with nearly degenerate d orbitals Fe's Mössbauer splittings were mostly 1.6 to 3 times too large."}, "notes": ["The gradients are for atoms at rest. Vzz is the tensor's principal value of largest size. A coupling is the size of eQVzz/h, for the isotope's tabulated quadrupole moment Q (Stone, IAEA, INDC(NDS)-0833, 2021). A site's number counts its element's sites in the structure's order.", "The gradients are those of the magnetic state, whose order, uneven filling of the orbitals or slight distortion can give a site a gradient or an asymmetry that the structure's symmetry forbids. Where it makes a site's atoms differ, the largest is given. An NQR line leaves out the hyperfine field of that order, which would split it.", "The remaining notes are on the crystal's structure and ground state.", "r²SCAN puts the magnetic metals Cr, Fe and Co too low in energy beside many of their compounds, so one that has been made can seem unstable, most of all where that element is among its competing phases.", "r²SCAN can give a metal moments that are too large, or that the real one lacks, and can choose the wrong order."], "caution": "Some of these results are doubtful; see the notes after them.", "structure": {"cell": {"a": 3.529, "c": 17.65}, "sites": [["Fe", "2g", 0, 0, 0.2027], ["Fe", "2g", 0, 0, 0.4009], ["Ni", "1c", 0.5, 0.5, 0], ["Ni", "2e", 0, 0.5, 0.5], ["Ni", "2h", 0.5, 0.5, 0.2026], ["Ni", "2h", 0.5, 0.5, 0.4009], ["Ni", "4i", 0, 0.5, 0.1039], ["Ni", "4i", 0, 0.5, 0.3018], ["Rh", "1a", 0, 0, 0]], "relaxed_in": "r²SCAN", "starting_structure": "a calculated one from the Alexandria database"}, "values": {"sites": {"Fe1": {"Vzz_1e21_V_per_m2": -0.85, "asymmetry": 0.0}, "Fe2": {"Vzz_1e21_V_per_m2": -0.07, "asymmetry": 0.0}, "Ni1": {"Vzz_1e21_V_per_m2": 2.99, "asymmetry": 0.0, "Vzz_axis": "along c", "isotope": "61Ni", "quadrupole_coupling_size_MHz": 11.7, "highest_NQR_line_MHz": 5.87}, "Ni2": {"Vzz_1e21_V_per_m2": 0.98, "asymmetry": 0.28, "Vzz_axis": "at right angles to c", "isotope": "61Ni", "quadrupole_coupling_size_MHz": 3.86, "highest_NQR_line_MHz": 1.95}, "Ni3": {"Vzz_1e21_V_per_m2": 1.07, "asymmetry": 0.0, "Vzz_axis": "along c", "isotope": "61Ni", "quadrupole_coupling_size_MHz": 4.2, "highest_NQR_line_MHz": 2.1}, "Ni4": {"Vzz_1e21_V_per_m2": 0.97, "asymmetry": 0.0, "Vzz_axis": "along c", "isotope": "61Ni", "quadrupole_coupling_size_MHz": 3.78, "highest_NQR_line_MHz": 1.89}, "Ni5": {"Vzz_1e21_V_per_m2": 1.67, "asymmetry": 0.06, "Vzz_axis": "at right angles to c", "isotope": "61Ni", "quadrupole_coupling_size_MHz": 6.52, "highest_NQR_line_MHz": 3.26}, "Ni6": {"Vzz_1e21_V_per_m2": 1.12, "asymmetry": 0.15, "Vzz_axis": "at right angles to c", "isotope": "61Ni", "quadrupole_coupling_size_MHz": 4.37, "highest_NQR_line_MHz": 2.2}, "Rh": {"Vzz_1e21_V_per_m2": -1.35, "asymmetry": 0.0}}}, "ground_state": {"method": "r²SCAN", "program": "our DFT code", "energy_above_hull_meV_per_atom": 12, "magnetic_order": "ferromagnetic"}, "notes_on_the_results": {"notes": ["At Ni4, a coarser mesh of k-points changes the gradient by 5%.", "By Löwdin's projections, Ni1's d orbitals hold 8.74 electrons, and dxy + dx²−y² − (dxz + dyz)/2 − dz² is +0.01, with z along the axis of Vzz; Ni5's d orbitals hold 8.78 electrons, and dxy + dx²−y² − (dxz + dyz)/2 − dz² is +0.02, with z along the axis of Vzz; Ni6's d orbitals hold 8.81 electrons, and dxy + dx²−y² − (dxz + dyz)/2 − dz² is +0.04, with z along the axis of Vzz. These counts move charge from anions to cations, so they compare only between sites with like neighbours, and to about 0.03 electron. A positive imbalance makes Vzz more positive, but uneven p orbitals, which aren't counted, often outweigh it.", "The gradient at Ni1, Ni2, Ni3, Ni4, Ni5 and Ni6 is less sure than the known error says. In our repeats of gradients over 0.3 × 10²¹ V/m² that passed our other checks, our DFT code's and VASP's sizes differed by over a quarter at 17 of 48 sites of Ni and 12 of 44 of Ir, against 4% of all others.", "At Fe1, Fe2 and Rh, a coarser mesh of k-points may change the gradient by up to a quarter, or by 0.04 × 10²¹ V/m² where it is small.", "The remaining notes are on the crystal's structure and ground state.", "The ground state leaves out spin–orbit coupling, which is strong on Rh, and can change or remove the moments, and with them the order and any gap."]}, "run_times": {"this_property": ["Our DFT code, r²SCAN single point with electric field gradients, 2 runs (20 atoms, spin-polarised): 89 s (900 k-points) and 2.1 min (392 k-points) on 16 vCPUs.", "Our DFT code, r²SCAN single point (20 atoms, 1,014 k-points, spin-polarised): 2.0 min on 16 vCPUs (AMD EPYC).", "Together these used 90 vCPU-minutes."]}}